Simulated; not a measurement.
{"formula": "SrAl4Se7", "space_group": "Pmn2_1", "property": "effective masses", "method": {"name": "r²SCAN+rVV10 without spin–orbit coupling or phonons, as the bare bands' conductivity masses, averaged over each edge's carriers at 300 K", "program": "The DFT code and BoltzTraP2 26.3.1", "known_error": "In our tests against HSE06 with spin–orbit coupling, r²SCAN's mean masses were 8% off for the electrons of 12 semiconductors and 13% off for the holes of nine, which were mostly too light."}, "notes": ["A carrier's mass is the harmonic mean over directions.", "The distance to the next band is the least at one k-point, among the states within 0.1 eV of the edge.", "Spin–orbit coupling splits a degenerate valence top, and can make the holes' density-of-states mass lighter.", "Coordinates of k are in the reciprocal axes of the conventional cell.", "The remaining notes are on the crystal's structure and ground state.", "The gap in r²SCAN+rVV10 is typically 20 to 30% too narrow, by our tests."], "structure": {"cell": {"a": 15.519, "b": 6.508, "c": 6.223}, "sites": [["Sr", "2a", 0, 0.1107, 0], ["Al", "4b", 0.1204, 0.6606, 0.3004], ["Al", "4b", 0.249, 0.1765, 0.3142], ["Se", "2a", 0, 0.847, 0.432], ["Se", "4b", 0.1141, 0.3128, 0.4097], ["Se", "4b", 0.1154, 0.6981, 0.9207], ["Se", "4b", 0.2457, 0.182, 0.9219]], "relaxed_in": "r²SCAN+rVV10", "starting_structure": "a calculated one from the Alexandria database"}, "values": {"electron_mass_mₑ": 0.5, "electron_masses_by_direction_mₑ": {"along a": 0.24, "along c": 0.85, "along b": 1.6}, "electron_density_of_states_mass_mₑ": 0.68, "effective_density_of_conduction_states_at_300_K_per_cm3": 1.4e+19, "conduction_bottom_at": "Γ", "distance_to_the_next_conduction_band_eV": 0.12, "hole_mass_mₑ": 2.8, "hole_masses_by_direction_mₑ": {"along b": 1.5, "along c": 3.2, "along a": 8.3}, "hole_density_of_states_mass_mₑ": 6.1, "effective_density_of_valence_states_at_300_K_per_cm3": 3.7e+20, "valence_top_at": "zone-boundary point k = (0.5, 0, 0)", "distance_to_the_next_valence_band_eV": 0.0}, "ground_state": {"method": "r²SCAN+rVV10", "program": "dft", "energy_above_hull_meV_per_atom": 49, "magnetic_order": "none"}, "notes_on_the_results": {"notes": ["Two bands meet at the valence top, to within 5 meV."]}, "run_times": {"this_property": ["r²SCAN+rVV10 single point with band energies, 6 runs (24 atoms, 18 k-points): from 18 s (bands at 24 k-points) to 2.6 min (bands at 320 k-points) on 16 vCPUs (AMD EPYC), summing to 10 min.", "r²SCAN+rVV10 single point with band energies (24 atoms, 18 k-points, bands at 1 k-point): 23 s on 4 vCPUs (AMD EPYC).", "BoltzTraP2, band interpolation and Boltzmann transport (24 atoms, 9 bands, 622 irreducible k-points): 8 s on 4 vCPUs (Intel Xeon).", "Together these used 2.7 vCPU-hours."]}}